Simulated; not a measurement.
{"formula": "Ba2Ta6O15(TeO3)2", "space_group": "C2/m", "property": "relaxed structure and formation energy", "method": {"name": "r²SCAN", "program": "dft", "known_error": "On oxides and halides in our tests, it missed measured formation enthalpies by 0.07 eV per atom and volumes by 1% on average. Its competing phases and elements may have used any of our builds. Put on one zero, their energies agreed within 0.13 meV per atom in nine of ten, but about one magnetic run in fifty ended in another state."}, "notes": ["A learned potential took the relaxation's first steps, and DFT finished it. No distortion of lower symmetry was looked for, except any that an order of spins or orbitals brings, so the crystal may be unstable against one.", "The values with spin–orbit coupling rest on a further run, with no atom moved. All the others leave it out.", "The hull is built from a list of measured and predicted phases of these elements, in the same method. Most of those were relaxed by a learned potential and then loosely by DFT, which in a few left the potential's cell as it was.", "In our tests the cohesive energies of 22 transition metals missed by 0.4 eV per atom on average, and a compound carries its elements' errors in proportion.", "A label such as Ta1 counts that element's sites, in the structure's order.", "The formation energy is relative to bcc Ba, bcc Ta, trigonal Te and O₂ molecules.", "Our list of phases has no other structure of this formula, so none was compared.", "In a wide-gap oxide of Ti, V, Nb, Ta, Mo or W, the gap in r²SCAN is typically 0 to 15% below the measured edge of absorption, by our tests."], "structure": {"cell": {"a": 16.751, "b": 5.694, "c": 9.613, "beta": 96.77}, "sites": [["Ba", "4i", 0.1372, 0, 0.5283], ["Ta", "4i", 0.0996, 0, 0.9192], ["Ta", "4i", 0.3236, 0, 0.8264], ["Ta", "4i", 0.4793, 0, 0.3355], ["Te", "4i", 0.2748, 0, 0.2481], ["O", "2a", 0, 0, 0], ["O", "4h", 0, 0.2791, 0.5], ["O", "4i", 0.2093, 0, 0.8479], ["O", "4i", 0.358, 0, 0.3975], ["O", "4i", 0.4181, 0, 0.721], ["O", "8j", 0.066, 0.2412, 0.7792], ["O", "8j", 0.1454, 0.2487, 0.0536], ["O", "8j", 0.218, 0.2404, 0.3307]], "relaxed_in": "r²SCAN", "before_relaxation": {"source": "a measured one from the Crystallography Open Database", "space_group": "C2/m", "cell": {"a": 16.655, "b": 5.667, "c": 9.576, "beta": 96.64}, "sites": [["Ba", "4i", 0.1371, 0, 0.524], ["Ta", "4i", 0.0995, 0, 0.9198], ["Ta", "4i", 0.3237, 0, 0.8258], ["Ta", "4i", 0.479, 0, 0.3353], ["Te", "4i", 0.2758, 0, 0.2453], ["O", "2a", 0, 0, 0], ["O", "4h", 0, 0.2782, 0.5], ["O", "4i", 0.2095, 0, 0.848], ["O", "4i", 0.3568, 0, 0.3964], ["O", "4i", 0.4184, 0, 0.7186], ["O", "8j", 0.0663, 0.238, 0.7786], ["O", "8j", 0.1454, 0.2533, 0.0546], ["O", "8j", 0.2194, 0.2396, 0.3284]]}}, "values": {"formation_energy_eV_per_atom": -2.826, "energy_above_hull_meV_per_atom": 0, "cohesive_energy_eV_per_atom": 6.57, "band_gap_eV": 3.41, "gap_is_direct": false, "least_direct_gap_eV": 3.43, "density_g_per_cm3": 7.12, "volume_Å3_per_atom": 14.69, "magnetic_order": "none", "formation_energy_with_spin_orbit_eV_per_atom": -2.82, "band_gap_with_spin_orbit_eV": 3.31, "least_direct_gap_with_spin_orbit_eV": 3.4, "dimensions_of_bonding": 3, "is_polar": false, "nearest_neighbours_Å": {"Ta–O": 1.86, "Te–O": 1.88, "Ba–O": 2.78}, "neighbours": {"Ba": "11 O at 2.78 to 3.17 Å [2 more O at 3.77 Å]", "Ta1, Ta2 and Ta3": "6 O at 1.86 to 2.18 Å [TaO₆ octahedron, uneven bonds, angles 77 to 100°]", "Te": "3 O (1 at 1.88 and 2 at 1.89 Å) [TeO₃ trigonal pyramid]", "O1, O5 and O7": "2 Ta at 1.86 to 2.01 Å (166 to 180° apart)", "O2": "2 Ta at 2.02 Å (103° apart) and 2 Ba at 2.78 Å", "O3 and O6": "2 Ta at 1.94 to 2.04 Å (166 to 170° apart) and 1 Ba at 3.13 to 3.17 Å", "O4 and O8": "1 Te at 1.88 to 1.89 Å, 1 Ta at 2.17 to 2.18 Å (Te–O–Ta 110 to 115°) and 2 Ba at 2.81 to 3.02 Å"}, "shortest_distances_of_other_pairs_Å": {"Ta–Ta": 3.16, "Ba–Ta": 3.77}, "lowest_mixture_of_other_formulas": [{"formula": "BaTa2O6", "space_group": "Pbam", "share_of_atoms": 0.581, "formation_energy_eV_per_atom": -3.283, "structure_is_by_analogy": true}, {"formula": "Ta2O3(TeO3)2", "space_group": "P2_1/c", "share_of_atoms": 0.419, "formation_energy_eV_per_atom": -2.175, "structure_is_from": "the Materials Project"}], "energy_above_that_mixture_meV_per_atom": -8}, "measured": ["Measured at an unlisted temperature: a = 16.655 Å, b = 5.667 Å, c = 9.576 Å and β = 96.64° (Zeitschrift für Naturforschung B 51, 1411, 1996; COD 2002791). The relaxed volume is 1.4% larger. In the measured cell, the relaxed fractional coordinates put every atom within 0.05 Å of its measured place.", "Measured: volume 14.48 Å³/atom (diffraction)."], "notes_on_the_results": {"notes": ["Through its 11 O, Ba shares faces with 4 Ta, edges with 3 Ba and 3 Te, and corners with 2 Ba and 4 Ta. Through its 6 O, Ta1 shares a face with 1 Ba, and corners with 6 Ta (Ta–O–Ta 166 to 180°). Through its 6 O, Ta2 shares a face with 1 Ba, and corners with 2 Ba, 4 Ta (Ta–O–Ta 166 to 173°) and 2 Te. Through its 6 O, Ta3 shares faces with 2 Ba, an edge with 1 Ta, and corners with 2 Ba, 3 Ta (Ta–O–Ta 166 to 170°) and 1 Te. Through its 3 O, Te shares edges with 3 Ba, and corners with 3 Ta.", "The relaxed crystal is itself among the listed phases, one from the Materials Project, and the Materials Project or the COD lists a sample in its space group.", "No moments survive from a start with parallel spins.", "The band gap is indirect, from the zone-boundary point k = (1, 0, −0.5) to a point near k = (0, 0.07, 0.5). The least direct gap lies at the zone-boundary point k = (1, 0, −0.5). Here k is in the reciprocal axes of the conventional cell."]}, "run_times": {"relaxation_and_ground_state": ["The learned potential PET-MAD, first guess at the structure, which DFT may not use (31 atoms): 17 s on 4 vCPUs (AMD EPYC).", "r²SCAN single point, 2 runs (31 atoms): 12 s (24 k-points, spin-polarised) and 15 s (96 k-points) on 16 vCPUs (AMD EPYC).", "r²SCAN single point (31 atoms, 16 k-points): 19 s on 4 vCPUs (AMD EPYC).", "r²SCAN relaxation (31 atoms, 24 k-points, 8 steps): 16 s on 16 vCPUs (AMD EPYC).", "r²SCAN single point with band energies, 3 runs (31 atoms, 24 k-points): from 10 s (bands at 25 k-points) to 17 s (bands at 64 k-points) on 16 vCPUs (AMD EPYC), summing to 39 s.", "r²SCAN+SOC single point with band energies (31 atoms, 16 k-points, bands at 12 k-points): 21 s on 16 vCPUs (AMD EPYC).", "Together these used 30 vCPU-minutes."]}}